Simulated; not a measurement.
{"formula": "Sr3Zn4Sn4", "space_group": "Immm", "property": "optical response and colour of a metal", "method": {"name": "r²SCAN", "program": "dft", "known_error": "In our tests on 21 metals, its reflectance near 633 nm missed the measured one by 4 percentage points in the median, but by 19 to 28 in copper, TiN and AuAl₂, and in an earlier test by 38 in VN."}, "notes": ["The spectrum is that of independent particles, without local fields or spin–orbit coupling. The free electrons' damping isn't calculated, but taken as 0.1 eV. The transitions between bands are smeared by 0.1 eV, and their lifetimes, which would smooth peaks and dips, are left out.", "A reflectance is a flat surface's at normal incidence, and the colour is that of its mirror reflection in daylight. They and ε are means over polarisations. The film is free-standing and has that mean ε, and the sunlight is AM1.5G. The sphere is far smaller than the wavelength, and a value for a range is a mean over photon energy.", "The lowest plasmon is taken as the first energy at which ε₁ rises through zero with an ε₂ under 2, or under 5 if that zero is sharp. The strongest peak of energy loss can lie far higher. Over 8 eV ε₁ often grazes zero, so the plasmon can be many eV wide, and another zero could have counted. Its energy hasn't been tested against measurement."], "structure": {"cell": {"a": 4.608, "b": 4.67, "c": 27.057}, "sites": [["Sr", "2a", 0, 0, 0], ["Sr", "4j", 0.5, 0, 0.1516], ["Zn", "4i", 0, 0, 0.2504], ["Zn", "4j", 0.5, 0, 0.4029], ["Sn", "4i", 0, 0, 0.4472], ["Sn", "4j", 0.5, 0, 0.3056]], "relaxed_in": "r²SCAN", "starting_structure": "a calculated one from the Alexandria database"}, "values": {"unscreened_plasma_energy_of_free_electrons_eV": 3.11, "least_unscreened_plasma_energy_over_polarisations_eV": 1.11, "polarisation_of_plasmon_and_onset": "along a", "lowest_plasmon_eV": 11.64, "interband_onset_eV": null, "reflectance_percent": {"450 nm": 54, "550 nm": 56, "633 nm": 53, "650 nm": 51}, "permittivity_at_633_nm": {"ε1": 11, "ε2": 25}, "interband_ε2": {"0.5 eV": 15, "0.75 eV": 13, "1 eV": 13, "1.25 eV": 12, "1.5 eV": 15, "2 eV": 25, "3 eV": 14, "5 eV": 5.8}, "colour_CIELAB": {"L*": 79, "a*": -2, "b*": 2, "C*": 3}, "sunlight_absorbed_by_an_opaque_piece_percent": 50, "daylight_through_a_10_nm_film_percent": 18, "width_of_hyperbolic_range_eV": 0.49, "absorption_of_a_small_sphere_in_water_um2_per_um3": {"400 to 700 nm": 13, "700 to 1350 nm": 5.5}, "mean_interband_ε2_from_800_to_2500_nm": 13}, "ground_state": {"method": "r²SCAN", "program": "dft", "energy_above_hull_meV_per_atom": 21, "magnetic_order": "none"}, "notes_on_the_results": {"notes": ["The free electrons' plasma energy is 3.11 eV (3.8 along a, 3.6 along b and 1.1 along c). The plasmon is given for light polarised along a, where the crystal conducts best. That polarisation's ε₁ first rises through zero at 1.03 eV, but with an ε₂ of 11 that is too damped to count as a plasmon. The lowest zero that is sharp, or has little loss, is the plasmon at 11.64 eV.", "Up to 8 eV, the mean ε₂ of the transitions between bands has a local peak of 26 at 2.1 eV. For light polarised along a, the ε₂ of the transitions between bands is already over 1 at 0.3 eV, the lowest energy that is looked at, so no onset is given. A clear window, in which it stays under 1 just above the plasmon, is looked for only where the plasmon lies under 5 eV.", "At 633 nm, by axis, ε is 14 + 25i along a, 17 + 12i along b and 2.7 + 38i along c. Depending on the polarisation, it reflects 52% along a, 43% along b and 62% along c, a contrast of 19 points.", "Between 0.5 and 5 eV, a small sphere of it in water absorbs with its most prominent peak at 1.00 eV, where its cross-section for each volume is 8.7 μm² per μm³ and ε is −1.9 + 6.4i for the polarisation that absorbs most. By 5 eV that cross-section has risen further, to 87. The sphere's plasmon needs ε₁ near −3.5 and a small ε₂.", "From 0.3 eV, the lowest energy that is looked at, to 0.79 eV the crystal is hyperbolic: ε₁ is negative for one polarisation and positive for another, and in both larger in size than ε₂. The loss matters least at 0.66 eV, where ε is −14 + 22i along a, −18 + 11i along b and 25 + 15i along c. Its upper end is set by the negative ε₁, and just beyond it ε is −9.7 + 9.7i along b."]}, "run_times": {"this_property": ["r²SCAN single point with independent-particle optics (11 atoms, 200 k-points, 164 bands, k·p interpolation between the k-points): 3.2 min on 4 vCPUs (AMD EPYC)."]}}